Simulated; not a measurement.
{"formula": "Ca6NiBi2", "space_group": "P-62m", "property": "magnetic ground state among collinear orders", "method": {"name": "r²SCAN+rVV10", "program": "dft", "known_error": "On insulators without a U in our tests, it told rightly whether a magnet has a net moment or is an antiferromagnet in 124 of 135, missed measured ordered moments by 0.4 μB on average, and gave an order to 9 of 22 that really have none. Its competing phases and elements may have used any of our builds. Put on one zero, their energies agreed within 0.13 meV per atom in nine of ten, but about one magnetic run in fifty ended in another state."}, "notes": ["The moments are spins alone, and a site's is that within a sphere whose radius is about 0.4 of its atom's shortest bond.", "A label such as Ca1 counts that element's sites, in the structure's order.", "The values with spin–orbit coupling rest on a further run, with no atom moved and the spins started along c. All the others leave it out.", "Without spin–orbit coupling, the gap in r²SCAN+rVV10 of a compound of Pb, Bi or Po can be far wider than the real one, as it is in PbTe and Bi₂Te₃."], "caution": "Some of these results are doubtful; see the notes after them.", "values": {"magnetic_order": "antiferromagnetic", "kind_of_order_is_decided_in_this_method": true, "net_moment_μB_per_formula_unit": 0.0, "site_moments_μB": {"Ca1": [0.05, -0.05, 0.02, -0.02], "Ni": [0.34, -0.34]}, "with_spin_orbit": {"sizes_of_spin_moments_μB": {"Ni": 0.33}}, "without_it_on_the_same_k_points": {"sizes_of_spin_moments_μB": {"Ni": 0.33}}, "list_of_orders": [{"order": "the ground state's order (spins opposed in all of the Ni–Ni pairs at 4.49 Å and 2/3 at 8.38 Å)", "energy_meV_per_magnetic_atom": -7.1}, {"order": "spins opposed in none of the Ni–Ni pairs at 4.49 Å and 2/3 at 8.38 Å (0.2 μB on Ni)", "energy_meV_per_magnetic_atom": -1.4}, {"order": "parallel spins (0.2 μB on Ni)", "energy_meV_per_magnetic_atom": 0}, {"order": "spins opposed in half of the Ni–Ni pairs at 4.49 Å and 2/3 at 8.38 Å (0.2 μB on Ni)", "energy_meV_per_magnetic_atom": 6.1}]}, "structure": {"cell": {"a": 8.327, "c": 4.556}, "sites": [["Ca", "3f", 0.4029, 0, 0], ["Ca", "3g", 0.7597, 0, 0.5], ["Ni", "1a", 0, 0, 0], ["Bi", "2d", "1/3", "2/3", 0.5]], "relaxed_in": "r²SCAN+rVV10", "starting_structure": "a calculated one from the Alexandria database"}, "ground_state": {"method": "r²SCAN+rVV10", "program": "dft", "energy_above_hull_meV_per_atom": 75}, "notes_on_the_results": {"notes": ["By their coarse meshes of k-points, the list's energies can be several meV off.", "Spins are opposed in all of the Ni–Ni pairs at 4.56 Å. The spins form alternating (101) layers, 3.9 Å apart.", "This is the lowest state found from seven collinear starts. The list's distances and energies, per Ni, are from rougher runs with fewer k-points, on the structure relaxed from parallel spins. With the two compared states relaxed and with the full k-points, this state lies 35 meV per Ni below parallel spins. The list leaves out further states, from +18.2 up.", "In its magnetic order, a distortion strains the crystal by up to 1.0% and shifts atoms by up to 0.07 Å, which is averaged out in the structure that is given."]}}